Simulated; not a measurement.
{"formula": "LaSc(BO3)2", "space_group": "R-3", "property": "spin–orbit splittings at the band edges", "method": {"name": "r²SCAN with spin–orbit coupling", "program": "dft", "known_error": "In our tests on 11 semiconductors with no atom heavier than tellurium, r²SCAN's split-off energies were typically 5% under the measured ones (in Carrier and Wei, arXiv:cond-mat/0403409), while its gaps are usually too narrow, and its spin splittings have had only one test against measurement (Sakano et al., arXiv:1205.3005)."}, "notes": ["The bands, and so the gap, were made self-consistent with spin–orbit coupling, with no atom moved.", "The crystal has an inversion, which with time reversal keeps every level twofold, so no band's spins are split.", "Coordinates of k are in the reciprocal axes of the conventional cell.", "The remaining notes are on the crystal's structure and ground state.", "The gap in r²SCAN is typically 20 to 30% too narrow, by our tests."], "structure": {"cell": {"a": 4.978, "c": 16.524}, "sites": [["La", "3a", 0, 0, 0], ["Sc", "3b", 0, 0, 0.5], ["B", "6c", 0, 0, 0.2413], ["O", "18f", 0.0379, 0.4145, 0.9101]], "relaxed_in": "r²SCAN", "starting_structure": "a calculated one, made by putting other elements into a structure from the Materials Project or the Crystallography Open Database and relaxing it with the learned potential PET-OMat"}, "values": {"r²SCAN_gap_without_the_coupling_eV": 5.24, "r²SCAN_gap_with_the_coupling_eV": 5.23, "valence_top_at": "zone-boundary point k = (0, 0.5, 1)", "conduction_bottom_at": "zone-boundary point k = (0.5, 0, 0.5)", "valence_spin_splitting_meV": 0, "valence_spin_splitting_coefficient_α_eV_Å": 0, "conduction_spin_splitting_meV": 0, "conduction_spin_splitting_coefficient_α_eV_Å": 0}, "ground_state": {"method": "r²SCAN", "program": "dft", "energy_above_hull_meV_per_atom": 16, "magnetic_order": "none"}, "notes_on_the_results": {"notes": ["Without the coupling, neither edge is a threefold level that lies clear of the other bands, so no split-off energy is given."]}, "run_times": {"this_property": ["r²SCAN+SOC single point with band energies (10 atoms, 81 k-points, with a search for the band edges over many further k-points): 10 s on 16 vCPUs (AMD EPYC)."]}}